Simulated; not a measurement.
{"formula": "CaGeO3", "space_group": "Pnma", "property": "relaxed structure and ground state", "method": {"name": "RPBE", "program": "dft", "in_general": "The crystal is relaxed with density functional theory in a plane-wave PAW code, using RPBE, a GGA functional, with spin. DFT starts from a learned potential's guess (PET-MAD or PET-OMat) where that lies near the starting structure, and from the starting structure too where the guess goes far. A few collinear magnetic orders are tried wherever a moment survives, and the relaxation keeps the starting symmetry unless such an order lowers it. All this is at 0 K, for perfectly ordered crystals, without zero-point energy, spin–orbit coupling, a Hubbard U or long-range dispersion forces."}, "values": {"volume_Å3_per_atom": 11.11, "density_g_per_cm3": 4.8, "formation_energy_eV_per_atom": -2.003, "band_gap_eV": 1.85, "least_direct_gap_eV": 1.94, "magnetic_order": "none"}, "structure": {"cell": {"a": 5.423, "b": 7.619, "c": 5.377}, "sites": [["Ca", "4c", 0.0402, 0.25, 0.4916], ["Ge", "4a", 0, 0, 0], ["O", "4c", 0.4831, 0.25, 0.5743], ["O", "8d", 0.2121, 0.5387, 0.7102]], "relaxed_in": "RPBE", "starting_structure": "a calculated one from the Materials Project", "before_relaxation": {"space_group": "Pnma", "cell": {"a": 5.374, "b": 7.553, "c": 5.332}, "sites": [["Ca", "4c", 0.0399, 0.25, 0.4917], ["Ge", "4a", 0, 0, 0], ["O", "4c", 0.484, 0.25, 0.5737], ["O", "8d", 0.2121, 0.5384, 0.7104]]}}, "notes_on_the_results": {"notes": ["Relaxed CaGeO₃: space group Pnma, 20 atoms in the primitive cell, 11.11 Å³ per atom, 4.80 g/cm³", "Neighbours: Ca has 10 O (8 at 2.35 to 2.66 and 2 at 3.05 to 3.06 Å) [2 more O at 3.25 Å]. Ge has 6 O (4 at 1.95 and 2 at 1.96 Å) [GeO₆ octahedron]. O1 has 2 Ge at 1.95 Å (156° apart) and 4 Ca (2 at 2.35 to 2.44 and 2 at 3.05 to 3.06 Å). O2 has 2 Ge at 1.95 and 1.96 Å (155° apart) and 3 Ca (1 at 2.37, 1 at 2.59 and 1 at 2.66 Å). The shortest Ca–Ge distance is 3.14 Å, Ca–Ca 3.76 Å and Ge–Ge 3.81 Å.", "Formation energy: −2.003 eV per atom, from fcc Ca (space group Fm-3m), Ge (space group Fd-3m) and O₂ molecules.", "Magnetism: no moments survive from a start with parallel spins.", "Band gap (RPBE): 1.85 eV, indirect, from the zone-boundary point k = (0.5, 0, 0.5) to Γ. The least direct gap is 1.94 eV, at Γ. Here k is in the reciprocal axes of the conventional cell."]}, "run_times": {"this_calculation": ["RPBE single point, 2 runs (20 atoms): 10 s (54 k-points, spin-polarised) and 11 s (200 k-points) on 4 vCPUs (AMD EPYC).", "RPBE relaxation (20 atoms, 54 k-points, 7 steps): 10 s on 4 vCPUs (AMD EPYC).", "RPBE single point with band energies, 2 runs (20 atoms, 36 k-points): 6 s (bands at 15 k-points) and 13 s (bands at 73 k-points) on 4 vCPUs (AMD EPYC).", "Together these used 3.3 vCPU-minutes."]}}